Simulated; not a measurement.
{"formula": "YNi2Sn", "space_group": "P6_3/mmc", "property": "plasma frequency and Fermi velocity", "method": {"name": "r²SCAN", "program": "The DFT code and BoltzTraP2 26.3.1", "known_error": "In our tests on 28 metals, its plasma frequencies missed the measured ones by 13% in the median and were mostly too high, most of all in the magnets Fe and FeSn, at 1.7 and 2.6 times the measured."}, "notes": ["BoltzTraP2 interpolated the bands from 135 irreducible k-points. The sums over the Fermi surface are at 300 K, without spin–orbit coupling. The plasma frequency is Drude's, unscreened. All electrons are taken to have one mean free path λ, which isn't calculated. Correlations that make electrons heavier are left out."], "values": {"plasma_frequency_eV": 4.54, "rms_fermi_velocity_1e5_m_per_s": 5.04, "resistivity_times_mean_free_path_1e-16_ohm_m2": 12.6, "lowest_plasma_frequency_eV": 3.21, "highest_plasma_frequency_eV": 5.07, "resistivity_times_mean_free_path_along_best_axis_1e-16_ohm_m2": 10.4, "resistivity_times_mean_free_path_along_worst_axis_1e-16_ohm_m2": 22.0}, "structure": {"cell": {"a": 4.314, "c": 8.735}, "sites": [["Y", "2c", "1/3", "2/3", 0.25], ["Ni", "4f", "1/3", "2/3", 0.578], ["Sn", "2a", 0, 0, 0]], "relaxed_in": "r²SCAN", "starting_structure": "a calculated one from the Alexandria database"}, "ground_state": {"method": "r²SCAN", "program": "dft", "energy_above_hull_meV_per_atom": 30, "magnetic_order": "none"}, "notes_on_the_results": {"notes": ["The plasma frequency is 5.07 eV in the ab plane and 3.21 along c, with a root mean square of 4.54. On their own k-mesh, these sums have 0.55 states per eV and atom at the Fermi level.", "The resistivity times λ is 10.4 × 10⁻¹⁶ Ω m² in the ab plane and 22.0 along c, with a harmonic mean of 12.6."]}, "run_times": {"this_property": ["r²SCAN single point with band energies, 2 runs (8 atoms, 405 k-points): 14 s (bands at 64 k-points) and 19 s (bands at 135 k-points) on 4 vCPUs (AMD EPYC).", "r²SCAN single point with band energies (8 atoms, 405 k-points, bands at 320 k-points): 15 s on 16 vCPUs (AMD EPYC).", "BoltzTraP2, band interpolation and Boltzmann transport, 2 runs (8 atoms, 7 bands): 6 s (64 irreducible k-points) and 7 s (135 irreducible k-points) on 4 vCPUs (AMD EPYC).", "Together these used 7.1 vCPU-minutes."]}}